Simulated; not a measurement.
{"formula": "MgTi2V", "space_group": "P4/mmm", "property": "electric field gradients and quadrupole couplings", "method": {"name": "r²SCAN", "program": "dft", "known_error": "In our tests on 74 crystals, none a known magnet or with a U, 83 quadrupole couplings lay typically 10% from the measured ones, but small ones can be far off, and in four salts with nearly degenerate d orbitals Fe's Mössbauer splittings were mostly 1.6 to 3 times too large."}, "notes": ["The gradients are for atoms at rest. Vzz is the tensor's principal value of largest size. A coupling is the size of eQVzz/h, for the isotope's tabulated quadrupole moment Q (Stone, IAEA, INDC(NDS)-0833, 2021).", "The gradients are those of the magnetic state, whose order, uneven filling of the orbitals or slight distortion can give a site a gradient or an asymmetry that the structure's symmetry forbids. Where it makes a site's atoms differ, the largest is given. An NQR line leaves out the hyperfine field of that order, which would split it.", "The remaining notes are on the crystal's structure and ground state.", "r²SCAN can give a metal moments that are too large, or that the real one lacks, and can choose the wrong order."], "caution": "Some of these results are doubtful; see the notes after them.", "structure": {"cell": {"a": 3.16, "c": 7.132}, "sites": [["Mg", "1a", 0, 0, 0], ["Ti", "2h", 0.5, 0.5, 0.2893], ["V", "1b", 0, 0, 0.5]], "relaxed_in": "r²SCAN", "starting_structure": "a calculated one from the Alexandria database"}, "values": {"sites": {"Mg": {"Vzz_1e21_V_per_m2": -0.41, "asymmetry": 0.0, "isotope": "25Mg", "quadrupole_coupling_size_MHz": 2.0, "highest_NQR_line_MHz": 0.599}, "Ti": {"Vzz_1e21_V_per_m2": 0.89, "asymmetry": 0.0, "isotope": "49Ti", "quadrupole_coupling_size_MHz": 5.31, "highest_NQR_line_MHz": 1.14}, "V": {"Vzz_1e21_V_per_m2": 3.78, "asymmetry": 0.0, "Vzz_axis": "along c", "isotope": "51V", "quadrupole_coupling_size_MHz": 4.75, "highest_NQR_line_MHz": 1.02}}}, "ground_state": {"method": "r²SCAN", "program": "dft", "energy_above_hull_meV_per_atom": 79, "magnetic_order": "ferromagnetic"}, "notes_on_the_results": {"notes": ["By Löwdin's projections, V's d orbitals hold 4.00 electrons, and dxy + dx²−y² − (dxz + dyz)/2 − dz² is 0.00, with z along the axis of Vzz. These counts move charge from anions to cations, so they compare only between sites with like neighbours, and to about 0.03 electron. A positive imbalance makes Vzz more positive, but uneven p orbitals, which aren't counted, often outweigh it.", "At Mg and Ti, a coarser mesh of k-points may change the gradient by up to a quarter, or by 0.04 × 10²¹ V/m² where it is small."]}, "run_times": {"this_property": ["r²SCAN single point with electric field gradients, 2 runs (4 atoms, spin-polarised): 38 s (13,750 k-points) and 38 s (5,184 k-points) on 16 vCPUs.", "r²SCAN single point (4 atoms, 2,904 k-points, spin-polarised): 2.5 min on 4 vCPUs (Intel Xeon).", "Together these used 30 vCPU-minutes."]}}